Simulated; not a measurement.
{"formula": "HfRuB4", "space_group": "Cmmm", "property": "optical response and colour of a metal", "method": {"name": "r²SCAN", "program": "dft", "known_error": "In our tests on 21 metals, its reflectance near 633 nm missed the measured one by 4 percentage points in the median, but by 19 to 28 in copper, TiN and AuAl₂, and in an earlier test by 38 in VN."}, "notes": ["The spectrum is that of independent particles, without local fields or spin–orbit coupling. The free electrons' damping isn't calculated, but taken as 0.1 eV. The transitions between bands are smeared by 0.1 eV, and their lifetimes, which would smooth peaks and dips, are left out.", "A reflectance is a flat surface's at normal incidence, and the colour is that of its mirror reflection in daylight. They and ε are means over polarisations. The film is free-standing and has that mean ε, and the sunlight is AM1.5G. The sphere is far smaller than the wavelength, and a value for a range is a mean over photon energy.", "The lowest plasmon is taken as the first energy at which ε₁ rises through zero with an ε₂ under 2, or under 5 if that zero is sharp. The strongest peak of energy loss can lie far higher. Over 8 eV ε₁ often grazes zero, so the plasmon can be many eV wide, and another zero could have counted. Its energy hasn't been tested against measurement."], "values": {"unscreened_plasma_energy_of_free_electrons_eV": 4.28, "least_unscreened_plasma_energy_over_polarisations_eV": 3.79, "polarisation_of_plasmon_and_onset": "along a", "lowest_plasmon_eV": 23.14, "interband_onset_eV": null, "reflectance_percent": {"450 nm": 47, "550 nm": 48, "633 nm": 50, "650 nm": 50}, "permittivity_at_633_nm": {"ε1": 6.2, "ε2": 20}, "interband_ε2": {"0.5 eV": 37, "0.75 eV": 28, "1 eV": 27, "1.25 eV": 25, "1.5 eV": 20, "2 eV": 19, "3 eV": 16, "5 eV": 10}, "colour_CIELAB": {"L*": 75, "a*": 1, "b*": 1, "C*": 1}, "sunlight_absorbed_by_an_opaque_piece_percent": 46, "daylight_through_a_10_nm_film_percent": 24, "width_of_hyperbolic_range_eV": 0.0, "absorption_of_a_small_sphere_in_water_um2_per_um3": {"400 to 700 nm": 12, "700 to 1350 nm": 5.2}, "mean_interband_ε2_from_800_to_2500_nm": 27}, "structure": {"cell": {"a": 7.217, "b": 9.145, "c": 3.413}, "sites": [["Hf", "4i", 0, 0.2003, 0], ["Ru", "4g", 0.3091, 0, 0], ["B", "4h", 0.1174, 0, 0.5], ["B", "4j", 0, 0.4055, 0.5], ["B", "8q", 0.2218, 0.3388, 0.5]], "relaxed_in": "r²SCAN", "starting_structure": "a calculated one from the Alexandria database"}, "ground_state": {"method": "r²SCAN", "program": "dft", "energy_above_hull_meV_per_atom": 79, "magnetic_order": "none"}, "notes_on_the_results": {"notes": ["The free electrons' plasma energy is 4.28 eV (5.1 along a, 3.8 along b and 3.9 along c). The plasmon is given for light polarised along a, where the crystal conducts best. That polarisation's ε₁ first rises through zero at 1.91 eV, but with an ε₂ of 14 that is too damped to count as a plasmon. The lowest zero that is sharp, or has little loss, is the plasmon at 23.14 eV.", "For light polarised along a, the ε₂ of the transitions between bands is already over 1 at 0.3 eV, the lowest energy that is looked at, so no onset is given. A clear window, in which it stays under 1 just above the plasmon, is looked for only where the plasmon lies under 5 eV.", "At 633 nm, depending on the polarisation, it reflects 46% along a, 47% along b and 56% along c, a contrast of 9 points by the unrounded values.", "The absorption of a small sphere of it in water has no strong, clear peak between 0.5 and 5 eV, but rises to 44 μm² per μm³ by 5 eV. The sphere's plasmon needs ε₁ near −3.5 and a small ε₂.", "From 5.56 eV to 7.79 eV, ε₁ is negative for one polarisation and positive for another, and that is the widest of several such stretches. But to count as hyperbolic it has to be larger in size than ε₂ in both, and no such range is 0.05 eV wide. Within that stretch it comes nearest at 6.80 eV, where ε is 2.0 + 6.6i along a, 1.5 + 6.4i along b and −2.6 + 8.7i along c."]}, "run_times": {"this_property": ["r²SCAN single point with independent-particle optics (12 atoms, 504 k-points, 252-point k-mesh for the optics, 116 bands, k·p interpolation between the k-points): 75 s on 4 vCPUs (Intel Xeon)."]}}